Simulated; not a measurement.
{"formula": "Y6Pt2S", "space_group": "P2_1/c", "property": "plasma frequency and Fermi velocity", "method": {"name": "r²SCAN", "program": "The DFT code and BoltzTraP2 26.3.1", "known_error": "In our tests on 28 metals, its plasma frequencies missed the measured ones by 13% in the median and were mostly too high, most of all in the magnets Fe and FeSn, at 1.7 and 2.6 times the measured."}, "notes": ["BoltzTraP2 interpolated the bands from 2413 irreducible k-points. The sums over the Fermi surface are at 300 K, without spin–orbit coupling. The plasma frequency is Drude's, unscreened. All electrons are taken to have one mean free path λ, which isn't calculated. Correlations that make electrons heavier are left out.", "These are the figures of the magnetic order that is given, and can change much with that order."], "caution": "The crystal's structure or ground state is in some doubt; see the notes after the results.", "structure": {"cell": {"a": 6.564, "b": 7.2, "c": 11.692, "beta": 120.64}, "sites": [["Y", "4e", 0.1041, 0.0434, 0.2547], ["Y", "4e", 0.2492, 0.6689, 0.0725], ["Y", "4e", 0.4022, 0.186, 0.0686], ["Pt", "4e", 0.3212, 0.1136, 0.7683], ["S", "2a", 0, 0, 0]], "relaxed_in": "r²SCAN", "starting_structure": "a calculated one from the Alexandria database"}, "values": {"plasma_frequency_eV": 1.71, "rms_fermi_velocity_1e5_m_per_s": 1.87, "resistivity_times_mean_free_path_1e-16_ohm_m2": 34.6, "lowest_plasma_frequency_eV": 1.54, "highest_plasma_frequency_eV": 1.79, "resistivity_times_mean_free_path_along_best_axis_1e-16_ohm_m2": 31.6, "resistivity_times_mean_free_path_along_worst_axis_1e-16_ohm_m2": 39.3, "spin_polarisation_of_current_percent": -14}, "ground_state": {"method": "r²SCAN", "program": "dft", "energy_above_hull_meV_per_atom": 34, "magnetic_order": "ferromagnetic"}, "notes_on_the_results": {"notes": ["The plasma frequency is 1.79 eV along b, 1.78 at 12° from [10−1] and 1.54 at 24° from [101], with a root mean square of 1.71.", "The resistivity times λ is 31.6 × 10⁻¹⁶ Ω m² along b, 33.7 at 12° from [10−1] and 39.3 at 23° from [101], with a harmonic mean of 34.6.", "The mean plasma frequency is 1.12 eV for the majority spin and 1.29 eV for the minority spin, which add in squares. In these sums the two spins have 0.46 and 0.38 states per eV and atom, with root-mean-square velocities of 1.67 and 2.10 × 10⁵ m/s. With one relaxation time, the current's spin polarisation is 14%, in favour of the minority spin.", "The remaining notes are on the crystal's structure and ground state.", "DFT often gives a metal weak moments that the real one lacks, so this one's may not be real."]}, "run_times": {"this_property": ["r²SCAN single point with band energies, 14 runs (18 atoms, 200 k-points, spin-polarised): from 1.7 min (bands at 53 k-points) to 4.6 min (bands at 483 k-points) on 16 vCPUs, summing to 37 min.", "BoltzTraP2, band interpolation and Boltzmann transport, 5 runs (18 atoms, 21 bands): from 3 s (53 irreducible k-points) to 42 s (2,413 irreducible k-points) on 4 vCPUs (AMD EPYC), summing to 59 s.", "Together these used 9.8 vCPU-hours."]}}